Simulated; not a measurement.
{"formula": "RbMn3Sb5", "space_group": "P6/mmm", "property": "Bader charges", "method": {"name": "r²SCAN+rVV10, with Bader's analysis of the density", "program": "our DFT code", "known_error": "In our tests on over 100 crystals, our DFT code's and VASP's mean charges of an element differed by 0.01 e in the median, and by about 0.3 e at most, in perchlorates, where our DFT code's match a calculation with all the electrons."}, "notes": ["A Bader charge is not an oxidation state: in a salt it's usually smaller, and in an alloy it also counts how the atoms share the space.", "Our own script averages the atoms' charges, and gives any maximum of the density on a bond between two like atoms of a non-metal or metalloid to those atoms.", "Electrons between the atoms, as in an electride, count as an atom's unless the density has a maximum there.", "The values leave out spin–orbit coupling.", "The remaining notes are on the crystal's structure and ground state.", "r²SCAN+rVV10 can give a metal moments that are too large, or that the real one lacks, and can choose the wrong order.", "r²SCAN's large moments on Mn made several metals' volumes over 5% too large in our tests."], "caution": "The crystal's structure or ground state is in some doubt; see the notes after the results.", "structure": {"cell": {"a": 5.478, "c": 9.02}, "sites": [["Rb", "1a", 0, 0, 0], ["Mn", "3g", 0.5, 0, 0.5], ["Sb", "1b", 0, 0, 0.5], ["Sb", "4h", "1/3", "2/3", 0.2523]], "relaxed_in": "r²SCAN+rVV10", "starting_structure": "a calculated one from the Open Quantum Materials Database"}, "values": {"mean_charges_e": {"Rb": 0.79, "Mn": 0.38, "Sb": -0.38}, "mean_basin_volumes_Å3": {"Rb": 29.0, "Mn": 12.3, "Sb": 33.7}}, "ground_state": {"method": "r²SCAN+rVV10", "program": "our DFT code", "energy_above_hull_meV_per_atom": 72, "magnetic_order": "antiferromagnetic", "kind_of_order_is_decided_in_this_method": false}, "notes_on_the_results": {"notes": ["The remaining notes are on the crystal's structure and ground state.", "The magnetic order is undecided, since the lowest states are too close to rank with confidence."]}, "run_times": {"this_property": ["Our DFT code, r²SCAN+rVV10 single point with Bader charges (18 atoms, 243 k-points, spin-polarised): 54 s on 16 vCPUs (Intel Xeon)."]}}